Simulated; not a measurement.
{"formula": "Sc9C2Bi3", "space_group": "P-3m1", "property": "magnetic moments under pressure", "method": {"name": "r²SCAN, from cells of slightly less and more volume with the shape and atoms relaxed, at 0 K", "program": "dft", "known_error": "In our tests of r²SCAN on three strongly magnetic metals, the net moment's fall with pressure was within 12% of the measured one in two of them, but three times too small in YFe₂, and in 29 crystals whose d ln m/d ln V was 1 or more, another meta-GGA found no magnetic order in half, and typically differed by a factor of two in the rest."}, "notes": ["The values leave out spin–orbit coupling."], "caution": "The crystal's structure or ground state is in some doubt; see the notes after the results.", "structure": {"cell": {"a": 6.453, "c": 7.908}, "sites": [["Sc", "3e", 0.5, 0, 0], ["Sc", "6i", 0.1677, 0.8323, 0.3309], ["C", "2d", "1/3", "2/3", 0.1647], ["Bi", "1a", 0, 0, 0], ["Bi", "2d", "1/3", "2/3", 0.6631]], "relaxed_in": "r²SCAN", "starting_structure": "a calculated one from the Alexandria database"}, "values": {"log_moment_slope_with_log_volume": 0.9, "hydrostatic_bulk_modulus_GPa": 83.6}, "ground_state": {"method": "r²SCAN", "program": "dft", "energy_above_hull_meV_per_atom": 40, "magnetic_order": "antiferromagnetic"}, "notes_on_the_results": {"notes": ["With 2% less and more volume (steps of 0.02 in ln V), and the shape and atoms relaxed, in the same magnetic order, the pressure changes by +1.74 and −1.60 GPa, which is a bulk modulus of 83.6 GPa. Each 1% of volume changes a by 0.33% and c by 0.34%.", "The integral of the spin density's size, which is 0.28 μB per atom, changes by −1.76% when squeezed and by +1.82% when stretched, so d ln m/d ln V is 0.90.", "The remaining notes are on the crystal's structure and ground state.", "DFT often gives a metal weak moments that the real one lacks, so this one's may not be real."]}, "run_times": {"this_property": ["r²SCAN relaxation in a fixed cell, 5 runs (28 atoms, 243 k-points, spin-polarised): from 74 s (1 step) to 2.6 min (4 steps) on 16 vCPUs (AMD EPYC), summing to 9.5 min."]}}